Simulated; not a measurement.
{"series": "Wet etching of Si(OH)F₂–OSiH₃, with 2 further water molecules", "what_changes": "the etchant", "about": "These values are gathered from the members' own records, and the series may have further members that aren't given here. A pair of members is compared in the methods that have both. The methods disagree on it if two put it in opposite orders, each by more than any stated margin, and it's otherwise too close to tell if one is within that margin. Signs are counted likewise. A percentage is null where the mean size is within the margin. Agreement between methods doesn't show that they're right.", "quantities": [{"quantity": "the free-energy barrier at 25 °C, in kJ/mol, as the largest rise from the separate reactants, their complex or an intermediate", "methods_and_checks": ["Each cluster is a free molecule, whose name gives the bond that breaks after a dash, or as atoms 1 and 2 of its SMILES, and one step's rate isn't a film's etch rate. The functionals' values are def2-TZVPD single points by PySCF 2.15.1, in SMD water unless another continuum is named, on B3LYP-D4's structures, which a learned potential proposed, and with B3LYP-D4's vibrations. Any CCSD(T) is Psi4 1.11's DLPNO, with MP2's correction to the basis limit and ωB97M-V's solvation. The separate reactants are the cluster alone, and the etchant with its waters, each at 1 mol/L but for water, which is pure. Every method's barrier is along the path whose top is the lowest found by ωB97M-V, though it may start from a minimum beside that path, and every method's highest free energy is on that same path, which needn't be the lowest by the other methods. These calculations missed their check against measurements. ωB97M-V's barriers are 13 kJ/mol (17%) off on average for molecules in water, and order 49 of 53 clearly different pairs rightly, but its differences are about as far off as the measured ones are large. Against films' etch rates it's 27 kJ/mol (30%) off for Si, Ge and their compounds, and 44 (54%) too low for metals' oxides. It orders only 24 of 35 clear pairs of films rightly, and wrongly makes nitride faster than silica in dilute HF, and Ge slower than Si in H₂O₂.", {"for": ["OH⁻", "H₃O⁺ (hydrolysis)"], "about": "Water's own path also runs in such a bath, so a barrier above water's doesn't mean that this etchant slows the step."}, {"for": ["H₃O⁺ (hydrolysis)"], "about": "H₃O⁺ has to stay beside the bond, and one of its own few waters attacks, so its barrier is probably higher than in a bath. "}], "members": [{"member": "water", "note": "Associative.", "ωB97M-V": 52.7, "PBE0-D3(BJ)": 55.1, "r²SCAN-D4": 49.3, "LC-ωPBE-D3(BJ)": 56.2, "CCSD(T)": 61.4, "ωB97M-V in C-PCM": 55.4}, {"member": "OH⁻", "note": "Associative.", "ωB97M-V": 54.3, "PBE0-D3(BJ)": 53.5, "r²SCAN-D4": 47.5, "LC-ωPBE-D3(BJ)": 55.8, "CCSD(T)": 59.0, "ωB97M-V in C-PCM": 54.1}, {"member": "H₃O⁺ (hydrolysis)", "note": "Associative.", "PBE0-D3(BJ)": 75.9, "r²SCAN-D4": 70.1, "LC-ωPBE-D3(BJ)": 75.2, "CCSD(T)": 84.0, "ωB97M-V in C-PCM": 85.3}, {"member": "HF", "note": "Associative.", "ωB97M-V": 35.4, "PBE0-D3(BJ)": 38.8, "r²SCAN-D4": 29.1, "LC-ωPBE-D3(BJ)": 41.3, "CCSD(T)": 47.7, "ωB97M-V in C-PCM": 47.9}, {"member": "F⁻", "note": "Associative.", "ωB97M-V": 74.1, "PBE0-D3(BJ)": 72.0, "r²SCAN-D4": 61.6, "LC-ωPBE-D3(BJ)": 70.0, "CCSD(T)": 86.9, "ωB97M-V in C-PCM": 78.3}, {"member": "HF₂⁻", "note": "Associative.", "ωB97M-V": 39.4, "PBE0-D3(BJ)": 45.8, "r²SCAN-D4": 28.5, "LC-ωPBE-D3(BJ)": 46.2, "CCSD(T)": 51.8, "ωB97M-V in C-PCM": 43.9}, {"member": "H₃PO₄", "note": "Associative.", "ωB97M-V": 51.1, "PBE0-D3(BJ)": 49.3, "r²SCAN-D4": 45.4, "LC-ωPBE-D3(BJ)": 49.8, "ωB97M-V in C-PCM": 53.8}]}, {"quantity": "the path's highest free energy above the separate reactants at 25 °C, in kJ/mol", "methods_and_checks": ["Each cluster is a free molecule, whose name gives the bond that breaks after a dash, or as atoms 1 and 2 of its SMILES, and one step's rate isn't a film's etch rate. The functionals' values are def2-TZVPD single points by PySCF 2.15.1, in SMD water unless another continuum is named, on B3LYP-D4's structures, which a learned potential proposed, and with B3LYP-D4's vibrations. Any CCSD(T) is Psi4 1.11's DLPNO, with MP2's correction to the basis limit and ωB97M-V's solvation. The separate reactants are the cluster alone, and the etchant with its waters, each at 1 mol/L but for water, which is pure. Every method's barrier is along the path whose top is the lowest found by ωB97M-V, though it may start from a minimum beside that path, and every method's highest free energy is on that same path, which needn't be the lowest by the other methods. These calculations missed their check against measurements. ωB97M-V's barriers are 13 kJ/mol (17%) off on average for molecules in water, and order 49 of 53 clearly different pairs rightly, but its differences are about as far off as the measured ones are large. Against films' etch rates it's 27 kJ/mol (30%) off for Si, Ge and their compounds, and 44 (54%) too low for metals' oxides. It orders only 24 of 35 clear pairs of films rightly, and wrongly makes nitride faster than silica in dilute HF, and Ge slower than Si in H₂O₂.", {"for": ["OH⁻", "H₃O⁺ (hydrolysis)"], "about": "Water's own path also runs in such a bath, so a barrier above water's doesn't mean that this etchant slows the step."}, {"for": ["H₃O⁺ (hydrolysis)"], "about": "H₃O⁺ has to stay beside the bond, and one of its own few waters attacks, so its barrier is probably higher than in a bath. "}], "members": [{"member": "water", "ωB97M-V": 52.7, "PBE0-D3(BJ)": 55.1, "r²SCAN-D4": 49.3, "LC-ωPBE-D3(BJ)": 56.2, "CCSD(T)": 61.4, "ωB97M-V in C-PCM": 55.4}, {"member": "OH⁻", "ωB97M-V": 4.4, "PBE0-D3(BJ)": 5.4, "r²SCAN-D4": -1.1, "LC-ωPBE-D3(BJ)": 7.5, "CCSD(T)": 11.3, "ωB97M-V in C-PCM": -9.0}, {"member": "H₃O⁺ (hydrolysis)", "PBE0-D3(BJ)": 75.9, "r²SCAN-D4": 70.1, "LC-ωPBE-D3(BJ)": 75.2, "CCSD(T)": 84.0, "ωB97M-V in C-PCM": 85.3}, {"member": "HF", "ωB97M-V": 35.4, "PBE0-D3(BJ)": 38.8, "r²SCAN-D4": 29.1, "LC-ωPBE-D3(BJ)": 41.3, "CCSD(T)": 47.7, "ωB97M-V in C-PCM": 47.9}, {"member": "F⁻", "ωB97M-V": 43.7, "PBE0-D3(BJ)": 48.8, "r²SCAN-D4": 30.1, "LC-ωPBE-D3(BJ)": 47.8, "CCSD(T)": 58.1, "ωB97M-V in C-PCM": 45.5}, {"member": "HF₂⁻", "ωB97M-V": 36.4, "PBE0-D3(BJ)": 45.8, "r²SCAN-D4": 26.5, "LC-ωPBE-D3(BJ)": 46.2, "CCSD(T)": 51.8, "ωB97M-V in C-PCM": 39.6}, {"member": "H₃PO₄", "ωB97M-V": 51.1, "PBE0-D3(BJ)": 49.3, "r²SCAN-D4": 45.4, "LC-ωPBE-D3(BJ)": 49.8, "ωB97M-V in C-PCM": 53.8}]}, {"quantity": "the free energy of the whole reaction with the neutral reagent, between separate molecules with no explicit water at 25 °C, in kJ/mol", "methods_and_checks": ["Each cluster is a free molecule, whose name gives the bond that breaks after a dash, or as atoms 1 and 2 of its SMILES, and one step's rate isn't a film's etch rate. The functionals' values are def2-TZVPD single points by PySCF 2.15.1, in SMD water unless another continuum is named, on B3LYP-D4's structures, which a learned potential proposed, and with B3LYP-D4's vibrations. Any CCSD(T) is Psi4 1.11's DLPNO, with MP2's correction to the basis limit and ωB97M-V's solvation. The separate reactants are the cluster alone, and the etchant with its waters, each at 1 mol/L but for water, which is pure.", "Against eight measured equilibria, ωB97M-V's net reactions are 28 kJ/mol (109%) too favourable for the four in which HF replaces a borate's OH, and 6 (47%) off on average for the rest.", {"for": ["HF"], "about": "Against the NBS tables (Wagman et al., J. Phys. Chem. Ref. Data 11, Suppl. 2, 1982), ωB97M-V in SMD hydrates a lone HF 14 kJ/mol (43%) too weakly, and a water 4 kJ/mol (16%) too strongly, which by itself makes the side with HF too high."}], "members": [{"member": "water", "ωB97M-V": 1.2, "PBE0-D3(BJ)": 1.5, "r²SCAN-D4": 0.1, "LC-ωPBE-D3(BJ)": 3.1, "CCSD(T)": 3.9, "ωB97M-V in C-PCM": 1.9}, {"member": "HF", "ωB97M-V": -18.7, "PBE0-D3(BJ)": -17.5, "r²SCAN-D4": -22.7, "LC-ωPBE-D3(BJ)": -14.8, "CCSD(T)": -18.5, "ωB97M-V in C-PCM": -15.3}, {"member": "H₃PO₄", "ωB97M-V": 23.0, "PBE0-D3(BJ)": 22.6, "r²SCAN-D4": 22.3, "LC-ωPBE-D3(BJ)": 23.1, "CCSD(T)": 23.3, "ωB97M-V in C-PCM": 24.6}], "agreement": {"margin": 4.0, "all methods": {"on_each_member's_sign": {"agree": 2, "disagree": 0, "too_close_to_tell": 1}, "on_each_pair's_order": {"agree": 3, "disagree": 0}}, "PBE0-D3(BJ) against ωB97M-V": {"on_each_member's_sign": {"agree": 2, "disagree": 0, "too_close_to_tell": 1}, "on_each_pair's_order": {"agree": 3, "disagree": 0}, "mean_difference": 0.367, "mean_absolute_difference_as_percent_of_the_mean_size": 4.4, "mean_absolute_difference_in_changes_between_members_as_percent_of_their_mean_size": 3.8}, "r²SCAN-D4 against ωB97M-V": {"on_each_member's_sign": {"agree": 2, "disagree": 0, "too_close_to_tell": 1}, "on_each_pair's_order": {"agree": 3, "disagree": 0}, "mean_difference": -1.93, "mean_absolute_difference_as_percent_of_the_mean_size": 13.5, "mean_absolute_difference_in_changes_between_members_as_percent_of_their_mean_size": 7.9}, "LC-ωPBE-D3(BJ) against ωB97M-V": {"on_each_member's_sign": {"agree": 2, "disagree": 0, "too_close_to_tell": 1}, "on_each_pair's_order": {"agree": 3, "disagree": 0}, "mean_difference": 1.97, "mean_absolute_difference_as_percent_of_the_mean_size": 13.8, "mean_absolute_difference_in_changes_between_members_as_percent_of_their_mean_size": 9.1}, "CCSD(T) against ωB97M-V": {"on_each_member's_sign": {"agree": 2, "disagree": 0, "too_close_to_tell": 1}, "on_each_pair's_order": {"agree": 3, "disagree": 0}, "mean_difference": 1.07, "mean_absolute_difference_as_percent_of_the_mean_size": 7.5, "mean_absolute_difference_in_changes_between_members_as_percent_of_their_mean_size": 6.0}, "ωB97M-V in C-PCM against ωB97M-V": {"on_each_member's_sign": {"agree": 2, "disagree": 0, "too_close_to_tell": 1}, "on_each_pair's_order": {"agree": 3, "disagree": 0}, "mean_difference": 1.9, "mean_absolute_difference_as_percent_of_the_mean_size": 13.3, "mean_absolute_difference_in_changes_between_members_as_percent_of_their_mean_size": 6.5}}}]}